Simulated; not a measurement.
{"formula": "VCrIr6", "space_group": "P-6m2", "property": "magnetic ground state among collinear orders", "method": {"name": "r²SCAN", "program": "dft", "known_error": "On metals of V to Ni other than oxides and halides in our tests, it told rightly whether a magnet has a net moment or is an antiferromagnet in 82 of 96, made strong magnets' net moments 14% too large on average, and gave moments to 13 of 22 that have no magnetic order. Its competing phases and elements may have used any of our builds. Put on one zero, their energies agreed within 0.13 meV per atom in nine of ten, but about one magnetic run in fifty ended in another state."}, "notes": ["The moments are spins alone, and a site's is that within a sphere whose radius is about 0.4 of its atom's shortest bond.", "A label such as Ir2 counts that element's sites, in the structure's order.", "The values with spin–orbit coupling rest on a further run, with no atom moved and the spins started along c. All the others leave it out.", "r²SCAN puts the magnetic metals Cr, Fe and Co too low in energy beside many of their compounds, so one that has been made can seem unstable, most of all where that element is among its competing phases.", "Plain r²SCAN's moments in the antiferromagnetic metals that we tested were about right where the measured ones are large, but 1 to 2 μB too high where those are about 2 μB or less. Plain r²SCAN also gives moments, small or large, to many metals that have no magnetic order."], "caution": "Some of these results are doubtful; see the notes after them.", "values": {"magnetic_order": "antiferromagnetic", "kind_of_order_is_decided_in_this_method": true, "net_moment_μB_per_formula_unit": 0.0, "site_moments_μB": {"Cr": [1.94, -1.94], "Ir2": [0.03, -0.03]}, "with_spin_orbit": {"sizes_of_spin_moments_μB": {"Cr": 1.93}}, "without_it_on_the_same_k_points": {"sizes_of_spin_moments_μB": {"Cr": 1.92}}, "list_of_orders": [{"order": "the ground state's order (spins opposed in all of the Cr–Cr pairs at 4.32 Å and none at 5.42 Å)", "energy_meV_per_magnetic_atom": -8.2}, {"order": "parallel spins", "energy_meV_per_magnetic_atom": 0}, {"order": "spins opposed in all of the Cr–Cr pairs at 4.32 Å and 2/3 at 5.42 Å", "energy_meV_per_magnetic_atom": 44}, {"order": "spins opposed in none of the Cr–Cr pairs at 4.32 Å and 2/3 at 5.42 Å", "energy_meV_per_magnetic_atom": 68}]}, "structure": {"cell": {"a": 5.422, "c": 4.314}, "sites": [["V", "1a", 0, 0, 0], ["Cr", "1d", "1/3", "2/3", 0.5], ["Ir", "3j", 0.4975, 0.5025, 0], ["Ir", "3k", 0.8339, 0.1661, 0.5]], "relaxed_in": "r²SCAN", "starting_structure": "a calculated one from the Open Quantum Materials Database"}, "ground_state": {"method": "r²SCAN", "program": "dft", "energy_above_hull_meV_per_atom": 25}, "notes_on_the_results": {"notes": ["By their coarse meshes of k-points, the list's energies can be several meV off.", "Spins are opposed in all of the Cr–Cr pairs at 4.31 Å and in none at 5.42 Å. The spins form alternating (001) layers, 4.3 Å apart.", "This is the lowest state found from nine collinear starts. The list's distances and energies, per Cr, are from rougher runs with fewer k-points, on the structure relaxed from parallel spins. With the two compared states relaxed and with the full k-points, this state lies 9.0 meV per Cr below parallel spins. The list leaves out the state without moments, which lies at +139."]}}